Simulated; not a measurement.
{"formula": "ZrS2", "space_group": "P-3m1", "property": "point defect", "of": {"defect": "Sc on Zr's site"}, "method": {"name": "HSE06 supercell at one k-point, with the atoms relaxed from where r²SCAN+rVV10 left them after a search in PBEsol, and corrected for its size, with r²SCAN+rVV10's changes of energy in a larger supercell of 108 atoms", "program": "VASP 6.6.1, with our DFT code for the band gap and the permittivities, and pydefect 0.10.1 for the correction", "known_error": "Only two deep acceptors' levels were checked, which were 0.06 and 0.13 eV deeper than measured; those tests had no larger supercell and no relaxation in the hybrid."}, "notes": ["Charges from +1 to −1 were calculated, in a supercell of 54 atoms whose images lie 11.0 Å apart. There, at one mean-value k-point, away from Γ, VASP relaxed nine defect structures with PBEsol, and then, with r²SCAN+rVV10, the best at each charge that the defect held. A relaxation stops, often at its first step in the second functional, once it is predicted to gain under 4 meV more in the first or 8 meV in the second, and that gain is counted. One that runs out of steps may have up to 50 meV left. The size correction (after Kumagai and Oba) uses a static permittivity of 6 to 43 by axis.", "Where Sc has a partly filled d or f shell, its levels are less sure, since its starting structures and spins are r²SCAN's, and a hybrid too can misplace such a shell.", "Only the nearest neighbours are listed, so longer bonds may be left out.", "A shallow level's depth isn't the hybrid's own, since the model takes its mass and permittivity from the study in r²SCAN.", "The remaining notes are on the crystal's structure and ground state.", "The gap in r²SCAN+rVV10 is typically 20 to 30% too narrow, by our tests."], "caution": "Some of these results are doubtful; see the notes after them.", "structure": {"cell": {"a": 3.674, "c": 5.862}, "sites": [["Zr", "1a", 0, 0, 0], ["S", "2d", "1/3", "2/3", 0.2461]], "relaxed_in": "r²SCAN+rVV10", "starting_structure": "a calculated one from the Materials Project"}, "values": {"host_band_gap_eV": 1.71, "stable_charges": [0, -1], "transition_levels": [{"charges": "0/-1", "above_valence_band_eV": 0.02, "below_conduction_band_eV": 1.69, "kind": "shallow acceptor"}]}, "ground_state": {"method": "r²SCAN+rVV10", "program": "our DFT code", "energy_above_hull_meV_per_atom": 0, "magnetic_order": "none"}, "notes_on_the_results": {"notes": ["VASP then relaxed the perfect cell and three of the defect's structures in HSE06, on the same lattice but without dispersion forces. The perfect cell's atoms moved by up to 0.02 Å, which gained 0.05 eV, and the defect's structures were given the same moves beforehand. The valence-band top is the perfect cell's highest level, moved by r²SCAN's step from its k-point to the true top. The gap of 1.71 eV is HSE06's by our DFT code on r²SCAN's structure, plus the 0.04 eV by which relaxing widened it at the cell's k-point.", "With r²SCAN+rVV10, VASP also relaxed the states that are stable or nearly so in a larger supercell, of 108 atoms whose images lie 14.0 Å apart, and corrected them likewise. That changed their energies by −0.06 eV at −1. HSE06 wasn't run in that cell, and its energies at those charges are given the same changes.", "As the Fermi level rises through the gap, the defect's charge goes from 0 to −1. (0/−1) is shallow: no deeper state of its hole was found, and a hydrogen-like model with a calculated band mass of 0.81 free-electron masses binds it by roughly 0.023 eV. No positive state was found to be stable in the gap (though the crossing (+1/−1) lies only 0.02 eV inside the valence band).", "Counting from the valence-band top, the study from r²SCAN+rVV10's energies, in HSE06's gap of 1.67 eV on r²SCAN's structure, has (0/−1) shallow, about 0.023 eV from the valence-band top by a hydrogen-like model.", "At a charge of −1, it has 6 S at 2.57 Å, where Zr had 6 S at 2.56 Å.", "At a charge of +1 it can rearrange, but the best such structure that was found misses being stable by 0.06 eV where it comes nearest: it has 6 S at 2.44 to 2.61 Å, where Zr had 6 S at 2.56 Å, and lies 0.4 Å off the site, and 2 S atoms have moved 0.7 Å towards the defect's site.", "In HSE06 some of the charge is in a band at a charge of 0, so that state is left out.", "The defect's own relaxation in HSE06 gained 0.01 eV at +1 and 0.00 eV at −1.", "These further numbers aren't settled. A state at a charge of 0 isn't counted, since some of the charge is in a band. If it is counted, then by HSE06's own states, at +1, 0 and −1, (0/−1) lies 0.02 eV inside the valence band. The energy of so spread a hole depends on the cell. At its one k-point, the perfect crystal's highest filled level lies 0.19 eV below the valence-band top, and the hole gains up to 0.11 eV by exchange with itself."]}, "run_times": {"this_property": ["Our DFT code, r²SCAN single point, 2 runs (3 atoms): 5 s (144 k-points) and 6 s (700 k-points) on 4 vCPUs (AMD EPYC).", "Our DFT code, r²SCAN single point with band energies, 3 runs (3 atoms): from 3 s (144 k-points, bands at 41 k-points) to 6 s (144 k-points, bands at 127 k-points) on 4 vCPUs (AMD EPYC), summing to 13 s.", "Our DFT code, HSE06 single point with band energies (3 atoms, 288 k-points, bands at 3 k-points): 21 s on 16 vCPUs (AMD EPYC).", "Our DFT code, r²SCAN DFPT Γ-point phonons, permittivity and Born charges with their ground state (3 atoms, 288 k-points, 288-point k-mesh for the density and further k-points of its own for the field's response): 17 s on 4 vCPUs (AMD EPYC).", "pydefect, finite-size charge corrections, 15 runs: 2 to 4 s each on 4 vCPUs, summing to 33 s.", "Its runs, timed or not, include those on the perfect crystal, and the semilocal search for the defect's structures."]}}